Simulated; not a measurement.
{"formula": "Ba3Ir(CN)3", "space_group": "P6_3/m", "property": "surface energy and band edges", "of": {"face": "(0 0 0 1)", "termination": "Ba3IrC3N3, with Ba3IrC3N3 at 2.90 Å beneath it as cut"}, "method": {"name": "r²SCAN on a slab, with HSE06 for the band edges that are marked so", "program": "dft", "known_error": "In our tests on ten faces, ionisation energies were on average 0.4 eV off in HSE06 and 0.8 in r²SCAN, and up to 1.1 and 1.7 too low (MgO), and seven faces' affinities 0.3 and 0.4 eV off on average, and up to 0.9 and 1.2; the surface energy is untested."}, "notes": ["The band edges are the crystal's own, and leave out the face's states in the gap.", "The cut breaks 8.1 Ba–C (2.98 Å) and 8.1 Ba–N (2.95 Å) bonds per nm², for the two new faces together.", "The slab is bare and stoichiometric. A learned potential (PET-OMat) chose its cut and starting positions, from which r²SCAN relaxed it, with its middle held. A reconstruction may have been missed.", "The values leave out spin–orbit coupling."], "structure": {"cell": {"a": 9.267, "c": 5.793}, "sites": [["Ba", "6h", 0.3757, 0.0715, 0.25], ["Ir", "2c", "1/3", "2/3", 0.25], ["C", "6h", 0.1477, 0.6994, 0.25], ["N", "6h", 0.0303, 0.7262, 0.25]], "relaxed_in": "r²SCAN", "starting_structure": "a calculated one from the Materials Project", "slab": {"atoms": 60, "thickness_A": 17.4, "surface_cell": {"a": 9.27, "b": 9.27, "gamma": 120.0}}}, "values": {"surface_energy_J_per_m2": 0.6, "ionisation_energy_eV": 2.25, "electron_affinity_eV": 1.56, "ionisation_energy_hse06_eV": 2.43, "electron_affinity_hse06_eV": 1.3, "gap_at_face_eV": 0.31, "filled_surface_states_above_valence_top_eV": 0.38, "tensile_surface_stress_averaged_over_directions_N_per_m": 0.7, "outer_atoms_move_out_from_slab_middle_A": {"Ba": -0.1, "Ir": -0.18, "C": 0.01, "N": -0.01}}, "ground_state": {"method": "r²SCAN", "program": "dft", "energy_above_hull_meV_per_atom": 0, "magnetic_order": "none"}, "notes_on_the_results": {"notes": ["The band edges in HSE06 rest on its gap for the crystal, of 1.14 eV. In our tests on eight semiconductors of Ru or Ir, HSE06's gaps were 0.3 eV wider than measured on average, and r²SCAN's were the nearer in six.", "The remaining notes are on the crystal's structure and ground state.", "At its size, the gap in r²SCAN is typically 20 to 40% too narrow, by our tests, and can be under half the real one."]}, "run_times": {"this_property": ["The learned potential PET-OMat, first guess at the structure, which DFT may not use (20 atoms): 8 s on 4 vCPUs (Intel Xeon).", "The learned potential PET-OMat, screening and relaxations of candidate slabs, 3 runs (at most 128 atoms): from 93 s (1 face) to 15 min (14 faces) on 16 vCPUs (AMD EPYC), summing to 19 min.", "r²SCAN relaxation in a fixed cell, 6 runs (cell with vacuum): from 19 s (60 atoms, 9 k-points, 5 steps) to 1.7 min (100 atoms, 8 k-points, 5 steps) on 16 vCPUs, summing to 5.3 min.", "r²SCAN single point, 7 runs (cell with vacuum): from 11 s (40 atoms, 16 k-points) to 78 s (100 atoms, 10 k-points) on 16 vCPUs (Intel Xeon), summing to 4.1 min.", "r²SCAN single point, 5 runs: from 16 s (20 atoms, 96 k-points) to 56 s (20 atoms, 100 k-points) on 4 vCPUs (Intel Xeon), summing to 3.0 min.", "r²SCAN single point with band energies, 3 runs (cell with vacuum): from 27 s (60 atoms, 16 k-points, bands at 6 k-points) to 3.6 min (100 atoms, 10 k-points, bands at 18 k-points) on 16 vCPUs (Intel Xeon), summing to 5.4 min.", "r²SCAN single point with band energies, 2 runs (20 atoms, bands at 1 k-point): 21 s (45 k-points) and 25 s (80 k-points) on 4 vCPUs (Intel Xeon).", "HSE06 single point with band energies (20 atoms, 45 k-points, bands at 2 k-points): 28 s on 16 vCPUs (AMD EPYC).", "HSE06 single point (20 atoms, 45 k-points): 98 s on 16 vCPUs (AMD EPYC).", "HSE06 single point, 3 runs (cell with vacuum): from 27 s (40 atoms, 4 k-points) to 87 s (60 atoms, 3 k-points) on 16 vCPUs (Intel Xeon), summing to 3.2 min.", "Together these used 11 vCPU-hours.", "These runs were for 3 cuts of its faces together."]}}